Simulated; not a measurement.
{"material": "amorphous Hf₀.₆Zr₀.₄O₂ on monolayer MoS₂", "family": "amorphous insulators on monolayer channels", "design": {"channel": "MoS2", "host": "Hf", "guest": "Zr", "share": 0.4, "nitrogen": 0}, "what": "one periodic stack of amorphous Hf₀.₆Zr₀.₄O₂ and monolayer MoS₂, with two interfaces", "formula": "Hf21Mo12Zr14H8O74S24", "method": "A stack is periodic, with one perfect trigonal prismatic sheet of 12 formula units between the two faces of a film of the insulator. The film was melted and quenched alone by the learned potential PET-MAD, with every mass set to 25 u, and four hydrogens on each face, which extra anions balance (two H₂O in an oxide). Restraints kept it within 21 Å, the anions apart, and each hydrogen on an anion near its face. That potential, with D3's dispersion, laid the sheet on the film and set the stack's height. Then r²SCAN+rVV10 relaxed its atoms for up to about eight steps at Γ, and r²SCAN at one other k-point lined up the sheet and the film's middle by the potentials at their atoms. The insulator's edges are medians over 6 cells of the glass alone, which PET-MAD quenched and r²SCAN relaxed. They are from PBE0 with 1/ε∞ of exact exchange, in one snapshot of PET-MAD's zero-point and 300 K vibrations. The sheet is cut from the 2H crystal, as r²SCAN+rVV10 relaxes that. Its edges are the free sheet's in HSE06, each moved as spin–orbit coupling moves r²SCAN's. The code is our DFT code, but for the crystal, the spin–orbit shifts and the glass's ε∞, which are VASP's.", "check_against_measurements": {"summary": "This method failed its check, against 20 barriers for holes by photoemission on MoS₂ and WS₂ of one or more layers. A change of insulator was 1.31 eV off (root mean square), where 0.5 was allowed and predicting no change gives 1.28. The values were 1.0 eV off, and the worst, one each of TiO₂ and ZnO, 2.5 eV. Three changes of channel on silica were 0.95 eV off, against 0.57. Six conduction edges by internal photoemission were from 0.4 eV too low to 1.4 eV too high. These figures are from before hydrogen was tethered to the anions in the melt. The channel's gap, which the barrier for electrons subtracts, is unchecked, as are the density, the permittivity and the bonds.", "properties": {}}, "caveats": ["The barriers rest on the dipoles of the film's faces, which the potential and the assumed amount of hydrogen set, and the standard errors leave that out. The potential feels no long-range field, and nothing keeps a film unpolarised. So a stack's barriers are for the film's middle, between faces whose own can differ by 2 eV. An insulator that is grown on a sheet may meet it quite differently, and its screening of the sheet's gap isn't included.", "A stack has a gap if r²SCAN gives it over 0.3 eV at its one k-point. The others are averaged in, and the mean is unsound if they are the majority.", "By our own rule, a cell is partly crystallised if its cations' strongest Bragg peak is over half a perfect crystal's. Glassy ones have 0.15 to 0.4 of it, and some lie between.", "The hybrid's gaps of these glasses can miss those of real films by about 2 eV either way. Silica's is 9.9 eV against a measured 8.9 (Afanas'ev and Stesmans, 2000).", "The quick quench leaves defects in some films, such as molecules of water, or silicon with under four anions."], "against_photoemission": "This very pair wasn't compared. In the check's Hf₀.₆₄Al₀.₃₆O₁.₈₂ on multilayer MoS₂, the barrier for holes is 0.34 eV below one group's measured value. In the check's HfO₂ on multilayer MoS₂, the barrier for holes is 0.19 eV above the median of 2 series of measurements (whose values span 0.2 eV). This design may miss by another amount.", "this_stack": {"electron_barrier_ev": 2.73, "hole_barrier_ev": 0.978, "r2scan_gap_at_one_k_point_ev": 2.117}, "mean_of_all_stacks": {"electron_barrier_ev": 2.072, "hole_barrier_ev": 1.637, "percent_with_a_gap": 100.0}, "partly_crystallised": false, "strongest_bragg_peak_of_the_cations": 0.235, "closest_pair_across_without_hydrogen": {"atoms": "S–O", "angstrom": 3.05}, "hydrogens_on_no_anion": 0, "oxygens_with_two_or_more_hydrogens": 0, "quench_ps": 13.8, "structure_from_learned_potential": {"lattice_angstrom": [[11.0, 0.0, 0.0], [-5.5, 9.526, 0.0], [0.0, 0.0, 23.533]], "sites_fractional": [["Mo", 0.1717, 0.6748, 0.0691], ["S", 0.8386, 0.3425, 0.0017], ["S", 0.8391, 0.3446, 0.1321], ["Mo", 0.3389, 0.0093, 0.0687], ["S", 0.007, 0.6763, 0.0023], ["S", 0.0054, 0.6758, 0.1347], ["Mo", 0.1741, 0.1749, 0.067], ["S", 0.8387, 0.8407, 0.0027], ["S", 0.8406, 0.8431, 0.1348], ["Mo", 0.3397, 0.5084, 0.0689], ["S", 0.0059, 0.1744, 0.0012], ["S", 0.0097, 0.1751, 0.1324], ["Mo", 0.5061, 0.8416, 0.0698], ["S", 0.1743, 0.5102, 0.0023], ["S", 0.1711, 0.507, 0.1347], ["Mo", 0.5061, 0.3421, 0.0682], ["S", 0.1728, 0.0073, 0.0018], ["S", 0.1727, 0.0098, 0.1342], ["Mo", 0.6728, 0.6748, 0.0695], ["S", 0.3408, 0.3436, 0.0019], ["S", 0.3389, 0.3405, 0.1342], ["Mo", 0.8403, 0.0085, 0.0682], ["S", 0.507, 0.6756, 0.0037], ["S", 0.506, 0.6748, 0.1357], ["Mo", 0.6713, 0.1757, 0.068], ["S", 0.3392, 0.8421, 0.0041], ["S", 0.3383, 0.8426, 0.1351], ["Mo", 0.8393, 0.5109, 0.0678], ["S", 0.505, 0.1751, 0.0022], ["S", 0.5053, 0.1761, 0.1344], ["Mo", 0.0064, 0.8419, 0.0685], ["S", 0.6723, 0.51, 0.0025], ["S", 0.6723, 0.5075, 0.1349], ["Mo", 0.0066, 0.3418, 0.0673], ["S", 0.6715, 0.0074, 0.0027], ["S", 0.6756, 0.0126, 0.1347], ["O", 0.7933, 0.5754, 0.2854], ["Hf", 0.4, 0.7051, 0.6224], ["Hf", 0.9646, 0.8263, 0.7358], ["O", 0.7559, 0.3653, 0.4752], ["O", 0.9145, 0.9877, 0.7491], ["Zr", 0.8472, 0.2975, 0.4174], ["O", 0.8532, 0.3132, 0.3314], ["O", 0.5278, 0.6701, 0.6791], ["Zr", 0.3908, 0.6602, 0.4887], ["O", 0.0254, 0.4767, 0.6682], ["O", 0.0224, 0.4905, 0.4273], ["O", 0.574, 0.0806, 0.4876], ["O", 0.7466, 0.2952, 0.6354], ["Hf", 0.1019, 0.4043, 0.5975], ["Zr", 0.8891, 0.519, 0.6261], ["O", 0.2148, 0.274, 0.299], ["Hf", 0.3687, 0.4591, 0.719], ["O", 0.7499, 0.709, 0.7614], ["O", 0.0424, 0.2632, 0.3961], ["O", 0.6112, 0.8758, 0.2636], ["O", 0.5804, 0.5262, 0.4766], ["O", 0.8984, 0.0789, 0.3135], ["Hf", 0.9219, 0.0477, 0.5965], ["O", 0.41, 0.3157, 0.6302], ["O", 0.7765, 0.1339, 0.8506], ["Hf", 0.3969, 0.7528, 0.8089], ["O", 0.8161, 0.9178, 0.534], ["O", 0.4278, 0.9646, 0.799], ["Hf", 0.6735, 0.2545, 0.5459], ["O", 0.273, 0.492, 0.6505], ["O", 0.493, 0.8241, 0.5494], ["O", 0.2629, 0.9774, 0.6419], ["O", 0.1627, 0.9321, 0.755], ["Zr", 0.9062, 0.0115, 0.392], ["O", 0.762, 0.1409, 0.7286], ["Zr", 0.3322, 0.943, 0.719], ["Hf", 0.7266, 0.0899, 0.2776], ["Zr", 0.5609, 0.3647, 0.4322], ["O", 0.9168, 0.2381, 0.2349], ["O", 0.74, 0.1111, 0.5712], ["Hf", 0.6732, 0.964, 0.5078], ["Zr", 0.5527, 0.7839, 0.354], ["O", 0.2545, 0.7233, 0.4599], ["O", 0.6802, 0.3236, 0.8098], ["O", 0.2713, 0.7314, 0.7289], ["O", 0.4935, 0.2606, 0.5121], ["O", 0.514, 0.6046, 0.3035], ["O", 0.526, 0.1393, 0.7131], ["Hf", 0.9123, 0.689, 0.368], ["O", 0.9344, 0.6377, 0.7821], ["Hf", 0.0694, 0.5884, 0.7437], ["Zr", 0.0503, 0.2946, 0.3082], ["O", 0.6746, 0.4468, 0.5888], ["Hf", 0.5734, 0.3157, 0.6668], ["O", 0.0096, 0.7253, 0.4474], ["O", 0.3256, 0.0269, 0.4104], ["O", 0.3933, 0.5789, 0.7834], ["O", 0.4689, 0.8968, 0.662], ["Zr", 0.985, 0.1965, 0.7354], ["Zr", 0.7161, 0.5034, 0.776], ["O", 0.2075, 0.9464, 0.5279], ["Hf", 0.3582, 0.4243, 0.3472], ["O", 0.0654, 0.0667, 0.457], ["O", 0.5076, 0.1446, 0.6028], ["O", 0.2961, 0.2917, 0.5353], ["O", 0.2012, 0.4982, 0.3222], ["Zr", 0.6353, 0.1229, 0.794], ["O", 0.7632, 0.4827, 0.6984], ["O", 0.8124, 0.1004, 0.4451], ["O", 0.9973, 0.2231, 0.6522], ["Hf", 0.1593, 0.2776, 0.4751], ["O", 0.6335, 0.2004, 0.2599], ["O", 0.2127, 0.638, 0.5773], ["O", 0.6415, 0.0104, 0.3523], ["Hf", 0.6516, 0.0808, 0.6532], ["O", 0.7543, 0.4963, 0.3877], ["Hf", 0.4936, 0.008, 0.4094], ["Hf", 0.3213, 0.1319, 0.5736], ["O", 0.5194, 0.4062, 0.736], ["O", 0.4423, 0.7682, 0.8891], ["O", 0.1951, 0.4713, 0.5016], ["O", 0.9198, 0.8633, 0.6537], ["O", 0.336, 0.3298, 0.4224], ["O", 0.5432, 0.8446, 0.4414], ["O", 0.0656, 0.6777, 0.3346], ["Hf", 0.5023, 0.4465, 0.5526], ["Zr", 0.6811, 0.3574, 0.3139], ["Zr", 0.0731, 0.8564, 0.6072], ["O", 0.4468, 0.5891, 0.5622], ["Hf", 0.1431, 0.9382, 0.446], ["Hf", 0.2013, 0.6418, 0.3744], ["O", 0.5102, 0.3681, 0.3402], ["O", 0.3892, 0.6002, 0.4008], ["O", 0.599, 0.8807, 0.7788], ["Zr", 0.0668, 0.6016, 0.5035], ["O", 0.1084, 0.058, 0.5926], ["O", 0.0119, 0.9023, 0.3731], ["O", 0.9912, 0.3814, 0.7763], ["O", 0.0254, 0.2273, 0.5448], ["O", 0.6163, 0.22, 0.387], ["O", 0.7416, 0.8157, 0.3798], ["O", 0.7441, 0.9593, 0.6516], ["O", 0.1897, 0.2925, 0.7434], ["O", 0.3793, 0.8213, 0.3552], ["O", 0.1751, 0.6443, 0.8247], ["O", 0.0247, 0.7096, 0.678], ["O", 0.9423, 0.4259, 0.5585], ["Hf", 0.689, 0.8316, 0.7204], ["O", 0.9723, 0.6735, 0.5631], ["H", 0.5947, 0.6014, 0.2893], ["H", 0.9107, 0.3057, 0.2105], ["H", 0.5901, 0.8169, 0.2306], ["H", 0.8396, 0.6071, 0.2492], ["H", 0.1318, 0.6169, 0.8614], ["H", 0.7779, 0.0525, 0.8645], ["H", 0.4267, 0.8173, 0.9194], ["H", 0.9552, 0.3631, 0.8147]]}, "structure_after_r2scan": {"lattice_angstrom": [[11.0, 0.0, 0.0], [-5.5, 9.526, 0.0], [0.0, 0.0, 23.533]], "sites_fractional": [["Mo", 0.2424, 0.7327, 0.0627], ["S", 0.9094, 0.3997, 0.9962], ["S", 0.9091, 0.4009, 0.1282], ["Mo", 0.4095, 0.0671, 0.0626], ["S", 0.0764, 0.7337, 0.9962], ["S", 0.0761, 0.7333, 0.1291], ["Mo", 0.243, 0.2332, 0.0625], ["S", 0.9094, 0.9005, 0.9968], ["S", 0.9102, 0.9003, 0.1298], ["Mo", 0.4094, 0.5663, 0.0629], ["S", 0.0755, 0.2326, 0.9965], ["S", 0.0779, 0.2337, 0.1292], ["Mo", 0.5754, 0.899, 0.0632], ["S", 0.2429, 0.5659, 0.9965], ["S", 0.2427, 0.5663, 0.1293], ["Mo", 0.5762, 0.3999, 0.0623], ["S", 0.2426, 0.0665, 0.9962], ["S", 0.2434, 0.0671, 0.1292], ["Mo", 0.7433, 0.7337, 0.0633], ["S", 0.4093, 0.4002, 0.9961], ["S", 0.4097, 0.3994, 0.129], ["Mo", 0.9095, 0.0668, 0.0635], ["S", 0.5771, 0.733, 0.997], ["S", 0.5758, 0.7324, 0.1295], ["Mo", 0.7418, 0.2327, 0.0626], ["S", 0.4094, 0.9, 0.9968], ["S", 0.4085, 0.8998, 0.1292], ["Mo", 0.9097, 0.5673, 0.0624], ["S", 0.5762, 0.2331, 0.9958], ["S", 0.5755, 0.2337, 0.1286], ["Mo", 0.0765, 0.9002, 0.0629], ["S", 0.7431, 0.5678, 0.9962], ["S", 0.7428, 0.566, 0.1291], ["Mo", 0.0764, 0.3996, 0.0628], ["S", 0.7425, 0.0656, 0.9971], ["S", 0.7407, 0.0654, 0.1294], ["O", 0.7633, 0.5625, 0.29], ["Hf", 0.3777, 0.6864, 0.626], ["Hf", 0.9506, 0.7939, 0.7451], ["O", 0.7215, 0.3421, 0.4797], ["O", 0.9112, 0.9652, 0.7514], ["Zr", 0.8198, 0.2876, 0.4199], ["O", 0.8234, 0.2921, 0.3331], ["O", 0.5171, 0.6446, 0.6717], ["Zr", 0.3614, 0.6477, 0.4914], ["O", 0.0037, 0.457, 0.667], ["O", 0.995, 0.4786, 0.4294], ["O", 0.536, 0.0595, 0.4904], ["O", 0.7211, 0.2728, 0.6357], ["Hf", 0.0832, 0.392, 0.5975], ["Zr", 0.8636, 0.4984, 0.6285], ["O", 0.1929, 0.2595, 0.3038], ["Hf", 0.3485, 0.424, 0.7146], ["O", 0.7351, 0.6819, 0.7694], ["O", 0.0171, 0.2496, 0.3993], ["O", 0.5935, 0.8685, 0.263], ["O", 0.5642, 0.5103, 0.4815], ["O", 0.8727, 0.0651, 0.3169], ["Hf", 0.8954, 0.0445, 0.5895], ["O", 0.3878, 0.3075, 0.6372], ["O", 0.7294, 0.0856, 0.8624], ["Hf", 0.3943, 0.727, 0.8022], ["O", 0.7892, 0.9038, 0.5297], ["O", 0.4172, 0.9358, 0.7971], ["Hf", 0.6341, 0.2275, 0.5491], ["O", 0.249, 0.4748, 0.653], ["O", 0.4713, 0.805, 0.5515], ["O", 0.2318, 0.96, 0.6467], ["O", 0.1513, 0.8935, 0.7617], ["Zr", 0.8786, 0.9982, 0.3963], ["O", 0.7557, 0.1316, 0.7342], ["Zr", 0.3189, 0.9207, 0.7189], ["Hf", 0.7053, 0.0822, 0.2806], ["Zr", 0.5359, 0.3487, 0.4363], ["O", 0.8996, 0.2267, 0.2353], ["O", 0.7093, 0.0888, 0.5729], ["Hf", 0.6407, 0.9463, 0.5075], ["Zr", 0.5241, 0.7721, 0.3536], ["O", 0.2273, 0.7129, 0.4616], ["O", 0.6581, 0.2961, 0.8168], ["O", 0.2654, 0.7072, 0.7215], ["O", 0.4586, 0.2444, 0.5162], ["O", 0.4856, 0.5918, 0.3034], ["O", 0.5126, 0.1197, 0.716], ["Hf", 0.8861, 0.6709, 0.3724], ["O", 0.922, 0.606, 0.7865], ["Hf", 0.061, 0.5675, 0.7423], ["Zr", 0.0273, 0.278, 0.3109], ["O", 0.6483, 0.4286, 0.5934], ["Hf", 0.553, 0.2969, 0.6707], ["O", 0.981, 0.7094, 0.4518], ["O", 0.2932, 0.0101, 0.414], ["O", 0.3759, 0.5476, 0.7784], ["O", 0.4564, 0.8864, 0.6589], ["Zr", 0.9705, 0.1666, 0.732], ["Zr", 0.7007, 0.4783, 0.7812], ["O", 0.1732, 0.9352, 0.5332], ["Hf", 0.3355, 0.4141, 0.3505], ["O", 0.0393, 0.0551, 0.4602], ["O", 0.4737, 0.1309, 0.607], ["O", 0.2608, 0.275, 0.5429], ["O", 0.1735, 0.4828, 0.3242], ["Zr", 0.6201, 0.1028, 0.7976], ["O", 0.7467, 0.4577, 0.7026], ["O", 0.7771, 0.0873, 0.4446], ["O", 0.9785, 0.2113, 0.6497], ["Hf", 0.1388, 0.2675, 0.4755], ["O", 0.6136, 0.193, 0.2598], ["O", 0.1948, 0.6249, 0.5771], ["O", 0.6068, 0.9951, 0.3517], ["Hf", 0.6421, 0.0657, 0.6592], ["O", 0.7372, 0.4719, 0.3912], ["Hf", 0.4615, 0.9916, 0.4107], ["Hf", 0.2863, 0.1151, 0.5802], ["O", 0.5057, 0.3838, 0.7402], ["O", 0.4414, 0.7444, 0.8839], ["O", 0.1688, 0.4578, 0.5005], ["O", 0.8686, 0.7985, 0.6651], ["O", 0.316, 0.32, 0.4265], ["O", 0.5111, 0.8304, 0.4418], ["O", 0.039, 0.6639, 0.3374], ["Hf", 0.4769, 0.4303, 0.5567], ["Zr", 0.6537, 0.3423, 0.3166], ["Zr", 0.0377, 0.8346, 0.6149], ["O", 0.4117, 0.5657, 0.5619], ["Hf", 0.1125, 0.9226, 0.4508], ["Hf", 0.1741, 0.626, 0.377], ["O", 0.4904, 0.3636, 0.3447], ["O", 0.3616, 0.5867, 0.4024], ["O", 0.5887, 0.8507, 0.7663], ["Zr", 0.0424, 0.5892, 0.5068], ["O", 0.0665, 0.0327, 0.6029], ["O", 0.9788, 0.8832, 0.3783], ["O", 0.9975, 0.3623, 0.7739], ["O", 0.9949, 0.2167, 0.5412], ["O", 0.5846, 0.2031, 0.389], ["O", 0.7093, 0.8058, 0.3824], ["O", 0.7436, 0.9532, 0.6543], ["O", 0.1758, 0.2575, 0.7394], ["O", 0.3487, 0.806, 0.3562], ["O", 0.1742, 0.6293, 0.8205], ["O", 0.0132, 0.6889, 0.6822], ["O", 0.9233, 0.4148, 0.5599], ["Hf", 0.6851, 0.7943, 0.7121], ["O", 0.9482, 0.6586, 0.5675], ["H", 0.5677, 0.5884, 0.2908], ["H", 0.8977, 0.3001, 0.2133], ["H", 0.5813, 0.8111, 0.2303], ["H", 0.8092, 0.597, 0.2539], ["H", 0.1266, 0.6239, 0.8552], ["H", 0.746, 0.0084, 0.8679], ["H", 0.4564, 0.8244, 0.9061], ["H", 0.013, 0.3636, 0.8144]]}, "definitions": "The barrier for holes is the channel's valence edge less the insulator's, and that for electrons is the insulator's conduction edge less the channel's. By our own rule, the glass's valence edge passes over one filled level for every 20 anions, which in oxides usually puts it 0.2 to 0.7 eV under the highest, and with nitrogen can put it further. Its conduction edge passes over up to as many empty levels that are spread over fewer than ten atoms.", "run_times": ["r²SCAN and HSE06 on the channel in our DFT code, 2 runs (3 to 12 atoms): 8 to 30 s each on 16 vCPUs (AMD EPYC, Intel Xeon).", "melt, quench and vibrations of the glass with PET-MAD, 6 runs (99 atoms): 1,323 to 3,395 s each on 4 vCPUs (AMD EPYC, Intel Xeon).", "r²SCAN relaxation of the glass in our DFT code, 6 runs (99 atoms): 97 to 280 s each on 16 vCPUs (AMD EPYC, Intel Xeon).", "levels of the glass in our DFT code, once with HSE06 and twice with dielectric-dependent PBE0, 6 runs (99 atoms): 339 to 911 s each on 16 vCPUs (AMD EPYC, Intel Xeon).", "melt and quench of the film with PET-MAD, 16 runs (117 atoms): 685 to 2,008 s each on 4 vCPUs (AMD EPYC, Intel Xeon).", "relaxation of the sheet on the film with PET-MAD and D3, 16 runs (153 atoms): 316 to 652 s each on 4 vCPUs (AMD EPYC, Intel Xeon).", "r²SCAN+rVV10 relaxation of the stack in our DFT code, 16 runs (153 atoms): 73 to 204 s each on 16 vCPUs (AMD EPYC, Intel Xeon)."]}